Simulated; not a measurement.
{"formula": "HgZnS2", "space_group": "I-42d", "property": "Seebeck coefficient against doping and temperature", "of": {"carriers": "electrons"}, "method": {"name": "Boltzmann equation at a constant relaxation time, on r²SCAN's bands with spin–orbit coupling", "program": "The DFT code and BoltzTraP2 26.3.1", "known_error": "In our tests on 18 doped crystals with gaps under 1 eV in r²SCAN, it missed 76 measured coefficients by 24 μV/K in the median, and nine in ten by under 100."}, "notes": ["BoltzTraP2 interpolated the bands from 147 k-points that symmetry leaves distinct, and misses further points near the edges by about 1 meV.", "Each mass is that of one parabolic band with as many electrons and the same conductivity or Seebeck coefficient.", "The values without an axis are for grains of all orientations side by side.", "While one sign of carrier conducts, the coefficient depends on how the relaxation time changes with energy, and not on its length. The second set of values has scattering in proportion to the density of states, which in doped crystals missed measurements by more, nearly always falling short, and sometimes had the wrong sign.", "The highest power factor is sought among the dopings of 10¹⁷ to 10²¹ per cm³ that give the coefficient the carriers' own sign, and leave the Fermi level within 0.5 eV of the gap.", "Doping only moves the Fermi level in the static crystal's bands, which is crude at 10²¹ per cm³. Phonon drag and polarons are left out, and whether the crystal can be so doped or so heated isn't calculated."], "caution": "Some of these results are doubtful; see the notes after them.", "values": {"net_doping_per_cm3": [1e+18, 1e+19, 1e+20, 1e+21], "seebeck_coefficient_microvolt_per_K": {"300 K": [-226, -79, -24, null], "600 K": [-318, -144, -47, null], "900 K": [-375, -193, -71, null]}, "seebeck_coefficient_with_scattering_by_density_of_states_microvolt_per_K": {"300 K": [-173, -42, -3, null], "600 K": [-257, -89, -8, null], "900 K": [-309, -128, -16, null]}, "seebeck_coefficient_by_axis_microvolt_per_K": {"a": {"300 K": [-226, -80, -24, null], "600 K": [-319, -144, -48, null], "900 K": [-376, -194, -72, null]}, "c": {"300 K": [-225, -79, -23, null], "600 K": [-317, -143, -46, null], "900 K": [-374, -192, -69, null]}}, "conductivity_over_relaxation_time_1e18_per_ohm_m_s": {"300 K": [0.22, 1.9, 12, null], "600 K": [0.19, 1.8, 12, null], "900 K": [0.17, 1.6, 11, null]}, "conductivity_over_relaxation_time_by_axis_1e18_per_ohm_m_s": {"a": {"300 K": [0.22, 1.9, 12, null], "600 K": [0.2, 1.8, 12, null], "900 K": [0.18, 1.6, 12, null]}, "c": {"300 K": [0.21, 1.8, 11, null], "600 K": [0.19, 1.7, 11, null], "900 K": [0.17, 1.6, 11, null]}}, "undoped_seebeck_coefficient_microvolt_per_K": {"600 K": -570, "900 K": -359}, "undoped_seebeck_coefficient_with_scattering_by_density_of_states_microvolt_per_K": {"600 K": -799, "900 K": -521}, "undoped_seebeck_coefficient_by_axis_microvolt_per_K": {"a": {"600 K": -575, "900 K": -363}, "c": {"600 K": -561, "900 K": -352}}, "undoped_conductivity_over_relaxation_time_1e18_per_ohm_m_s": {"600 K": 0.00037, "900 K": 0.016}, "undoped_conductivity_over_relaxation_time_by_axis_1e18_per_ohm_m_s": {"a": {"600 K": 0.00037, "900 K": 0.017}, "c": {"600 K": 0.00036, "900 K": 0.016}}, "undoped_carriers_of_each_sign_per_cm3": {"600 K": 1600000000000000.0, "900 K": 8e+16}, "fermi_level_above_the_conduction_band_bottom_eV": {"300 K": [0.01, 0.12, 0.45, null], "600 K": [-0.06, 0.1, 0.44, null], "900 K": [-0.14, 0.06, 0.43, null]}, "conductivity_mass_in_electron_masses": {"300 K": [0.13, 0.15, 0.24, null], "600 K": [0.15, 0.16, 0.24, null], "900 K": [0.16, 0.17, 0.25, null]}, "seebeck_mass_in_electron_masses": {"300 K": [0.12, 0.13, 0.17, null], "600 K": [0.13, 0.13, 0.17, null], "900 K": [0.14, 0.14, 0.18, null]}, "highest_power_factor_over_relaxation_time_1e10_W_per_m_K2_s": {"300 K": 1.3, "600 K": 3.6, "900 K": 6.6}, "doping_at_that_power_factor_per_cm3": {"300 K": 4e+18, "600 K": 1e+19, "900 K": 3e+19}, "seebeck_coefficient_at_that_power_factor_microvolt_per_K": {"300 K": -130, "600 K": -134, "900 K": -133}, "gap_of_these_bands_eV": 0.97}, "structure": {"cell": {"a": 5.684, "c": 11.142}, "sites": [["Hg", "4a", 0, 0, 0], ["Zn", "4b", 0, 0, 0.5], ["S", "8d", 0.2844, 0.25, 0.125]], "relaxed_in": "r²SCAN", "starting_structure": "a calculated one from the Alexandria database"}, "ground_state": {"method": "r²SCAN", "program": "dft", "energy_above_hull_meV_per_atom": 22, "magnetic_order": "none"}, "notes_on_the_results": {"notes": ["The bands have a gap of 0.97 eV, against a gap of 0.98 eV without spin–orbit coupling.", "Within 0.3 eV of their bottom, the conduction bands have minima at Γ (one valley).", "The undoped values hang on the gap, and the coefficient above all on the assumption that electrons and holes have the same relaxation time. At 600 and 900 K they hold only for a perfect crystal, since a real one's defects can outnumber so few carriers. At 600 K the coefficient can be tens of μV/K off, since the sums count no state over 18 kT from the Fermi level. At 300 K the gap is too wide for the sums to give them.", "A null Seebeck coefficient at one doping is where the Fermi level would lie over 0.5 eV beyond the gap, which wasn't calculated.", "The remaining notes are on the crystal's structure and ground state.", "Without spin–orbit coupling, a narrow gap in r²SCAN of a compound of Sb, Te, Hg or Tl can be too wide as well as too narrow."]}, "run_times": {"this_property": ["r²SCAN+SOC single point with band energies, 4 runs (8 atoms, 5×5×5 k-mesh): from 8 s (bands at 27 k-points) to 26 s (bands at 70 k-points) on 16 vCPUs (Intel Xeon), summing to 69 s.", "BoltzTraP2, band interpolation and Boltzmann transport (8 atoms, 10 bands, 147 irreducible k-points): 10 s on 4 vCPUs (Intel Xeon).", "BoltzTraP2, band interpolation and search for valleys (8 atoms, 10 bands, 147 irreducible k-points): 9 s on 4 vCPUs (Intel Xeon).", "Together these used 20 vCPU-minutes."]}}